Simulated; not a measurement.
{"formula": "NbWIr6", "space_group": "P-6m2", "property": "Bader charges", "method": {"name": "r²SCAN, with Bader's analysis of the density", "program": "our DFT code", "known_error": "In our tests on over 100 crystals, our DFT code's and VASP's mean charges of an element differed by 0.01 e in the median, and by about 0.3 e at most, in perchlorates, where our DFT code's match a calculation with all the electrons."}, "notes": ["A Bader charge is not an oxidation state: in a salt it's usually smaller, and in an alloy it also counts how the atoms share the space.", "Our own script averages the atoms' charges, and gives any maximum of the density on a bond between two like atoms of a non-metal or metalloid to those atoms.", "Electrons between the atoms, as in an electride, count as an atom's unless the density has a maximum there.", "The values leave out spin–orbit coupling."], "values": {"mean_charges_e": {"Nb": 1.65, "W": 1.34, "Ir": -0.5}, "mean_basin_volumes_Å3": {"Nb": 10.9, "W": 12.1, "Ir": 15.7}}, "structure": {"cell": {"a": 5.53, "c": 4.418}, "sites": [["Nb", "1a", 0, 0, 0], ["W", "1d", "1/3", "2/3", 0.5], ["Ir", "3j", 0.5, 0.5, 0], ["Ir", "3k", 0.8303, 0.1697, 0.5]], "relaxed_in": "r²SCAN", "starting_structure": "a calculated one from the Open Quantum Materials Database"}, "ground_state": {"method": "r²SCAN", "program": "our DFT code", "energy_above_hull_meV_per_atom": 0, "magnetic_order": "none"}, "run_times": {"this_property": ["Our DFT code, r²SCAN single point with Bader charges (8 atoms, 891 k-points): 30 s on 4 vCPUs (AMD EPYC)."]}}